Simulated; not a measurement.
{"formula": "KZr(HPO4)(PO4)", "space_group": "P2/c", "property": "point defect", "of": {"defect": "Er on K's site", "site": ["K", "2f", 0.5, 0.9381, 0.25]}, "method": {"name": "r²SCAN supercell at one k-point, searched from several starting structures in PBEsol, corrected for its size, and set against HSE06's band edges, with the 4f electrons of Er held in the core, as many as Er³⁺ has", "program": "VASP 6.6.1, with our DFT code for the band edges and the permittivity, and pydefect 0.10.1 for the correction", "known_error": "This sort of defect wasn't checked systematically, but donors' levels deeper than 0.1 eV were 0.4 eV from measured ones on average, and anion vacancies' 0.6 eV; any level at which the 4f shell of Er gains or loses an electron is missing, and so is any charge that needs one; formation energies were 0.5 eV off for Schottky and Frenkel pairs, nearly all in halides, and a like calculation of neutral oxygen vacancies was 0.8 eV off."}, "notes": ["Charges from +2 to 0 were calculated, in a supercell of 104 atoms whose images lie 10.7 Å apart. There, at one mean-value k-point, away from Γ, VASP relaxed twelve defect structures with PBEsol, and then, with r²SCAN, the best at each charge that the defect held. A relaxation stops, often at its first step in the second functional, once it is predicted to gain under 4 meV more in the first or 8 meV in the second, and that gain is counted. One that runs out of steps may have up to 50 meV left. The size correction (after Kumagai and Oba) uses a static permittivity of 7.7 to 8.5 by axis. Of two sites it is on the one that is lowest at a charge of +2, by 0.01 eV in PBEsol. Its other charges were started only there, and on another site its levels may differ.", "Only the nearest neighbours are listed, so longer bonds may be left out.", "The remaining notes are on the crystal's structure and ground state.", "The gap in r²SCAN is typically 20 to 30% too narrow, by our tests."], "caution": "Some of these results are doubtful; see the notes after them.", "values": {"stable_charges": null, "transition_levels": null, "formation_energy_with_fermi_level_at_valence_band_top_eV": null, "formation_energy_with_fermi_level_in_mid_gap_eV": null}, "structure": {"cell": {"a": 9.278, "b": 5.382, "c": 16.589, "beta": 114.28}, "sites": [["K", "2e", 0, 0.0244, 0.25], ["K", "2f", 0.5, 0.9381, 0.25], ["Zr", "4g", 0.2527, 0.2256, 0.4982], ["H", "4g", 0.2528, 0.4634, 0.2425], ["P", "4g", 0.1627, 0.2733, 0.111], ["P", "4g", 0.3347, 0.2747, 0.8847], ["O", "4g", 0.0126, 0.2408, 0.4098], ["O", "4g", 0.1942, 0.4925, 0.5698], ["O", "4g", 0.2263, 0.0418, 0.0839], ["O", "4g", 0.254, 0.296, 0.7846], ["O", "4g", 0.2548, 0.2913, 0.2142], ["O", "4g", 0.2639, 0.0554, 0.9161], ["O", "4g", 0.3126, 0.4857, 0.4285], ["O", "4g", 0.4874, 0.2223, 0.5865]], "relaxed_in": "r²SCAN", "starting_structure": "a calculated one from the Materials Project"}, "ground_state": {"method": "r²SCAN", "program": "our DFT code", "energy_above_hull_meV_per_atom": 5, "magnetic_order": "none"}, "notes_on_the_results": {"notes": ["The band edges are HSE06's, by our DFT code, 6.2 eV apart. Aligned by the mean electrostatic potential, HSE06's valence-band top lies 0.81 eV below r²SCAN's, and its conduction-band bottom 0.36 eV above r²SCAN's, whose gap is 5.01 eV with the supercell's settings. Unless it is said below, a deep level stays put while those edges move, so its depth changes by that edge's shift.", "The defect's levels aren't settled, since at a charge of 0 a run didn't finish or didn't settle.", "The study goes on without counting those runs of the defect, so none of the numbers below is settled. As the Fermi level rises through the gap, the defect's charge goes from +2 to +1, then 0. (+2/+1) lies 4.64 eV above the valence-band top and 1.54 eV below the conduction-band bottom: its electron traps itself on a single Zr (one with 6 O neighbours). That comes from the closed shell's own orbital, counted from the band edge, which avoids the self-interaction that spreads such a carrier. This level moves with that edge, so HSE06's shift is no part of its depth. (+1/0) isn't settled: at a charge of 0, a state that holds its electron may be missing. It isn't known whether the defect can turn negative.", "At a charge of +2, it has 7 O at 2.32 to 2.75 Å, 2 P at 3.14 to 3.20 Å and 2 H at 3.38 to 3.53 Å, where K had 8 O at 2.80 to 2.93 Å, 2 P at 3.39 Å and 2 H at 3.40 Å (of which 1 O is now 3.56 Å away), and lies 0.3 Å off the site. At a charge of +1 the defect has the trapped electron. 86% of its orbital is on one Zr. The Zr's 6 bonds to O, of 1.99 to 2.16 Å, lengthen by between 0.06 and 0.15 Å.", "Formation energy, not settled: 3.28 eV with the Fermi level in mid-gap (−2.89 eV at the valence-band top and 7.67 eV or less at the conduction-band bottom), under the conditions of growth that favour the defect most, with chemical potentials, counted from the elements at 0 K, of −8.50 eV for Er and −2.76 eV for K, in equilibrium with H₂ gas at 1000 K and 1 bar, solid KH₂PO₄ from the Materials Project and solid ErPO₄ from the Materials Project. Where the energy is below zero, the defect would form until it had moved the Fermi level. These energies put the crystal 5 meV per atom above its competing phases of other formulas, which is within the functional's error, so it is taken as level with them, which narrows the chemical potentials' range or fixes them.", "At a charge of +1 the defect can capture a hole from the valence-band top, which frees 4.64 eV. Its luminescence isn't settled, since its levels aren't, so these numbers are only for information. The atoms then move, by 4.6 amu^½ Å in mass-weighted distance, and give 1.13 eV to phonons, so the emission peaks at 3.51 eV. Of that relaxation, 0.33 eV is the correction for the cell's size, mostly for the ions' polarisation beyond it. The motion and its forces are only those within the cell. By the forces that set off that motion, the phonons' mean energy is 102 meV, and so the Huang–Rhys factor is 11. That makes the band 0.80 eV wide at half its height in the cold, and 0.81 eV at 300 K. The two states' parabolas cross 2.7 eV up, which is the classical barrier to capture without light. Any error in HSE06's gap passes into these energies.", "At a charge of 0 at least one starting structure didn't settle, or rearranged the whole cell, and is left out. The 4f electrons of Er are held in the core, so any band edge, level or trapping that they would bring is left out.", "These further numbers aren't settled. A state at a charge of 0 isn't counted, since this method can't put a further, loosely held electron on the same footing as the trapped first one. If it is counted, then by r²SCAN's own states, at +2, +1 and 0, without the trapped one, (+1/0) lies 0.68 eV inside the conduction band. A carrier in a wide orbital is counted from its band edge there, and moves with it from r²SCAN to HSE06. The energy of so spread an electron depends on the cell. At its one k-point, the perfect crystal's lowest empty level lies 0.08 eV above the conduction-band bottom."]}, "run_times": {"this_property": ["Our DFT code, r²SCAN single point (52 atoms, 12 k-points): 11 s on 16 vCPUs (AMD EPYC).", "Our DFT code, HSE06 single point with band energies (52 atoms, 8 k-points, bands at 3 k-points): 2.7 min on 32 vCPUs (AMD EPYC).", "Our DFT code, r²SCAN single point with band energies (52 atoms, 30 k-points, bands at 4 k-points): 17 s on 16 vCPUs (AMD EPYC).", "Our DFT code, r²SCAN DFPT Γ-point phonons, permittivity and Born charges with their ground state (52 atoms, 12 k-points, further k-points of its own for the field's response): 2.7 min on 16 vCPUs (AMD EPYC).", "pydefect, finite-size charge corrections, 15 runs: 2 to 4 s each on 4 vCPUs, summing to 39 s.", "Its runs, timed or not, include those on the perfect crystal, and any on an element, but not those behind its hull of competing phases."]}}